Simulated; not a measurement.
{"formula": "Zr2CrIr2CuAl2", "space_group": "P-4m2", "property": "relaxed structure and formation energy", "method": {"name": "r²SCAN", "program": "dft", "known_error": "On magnetic metals in our tests, it missed measured formation enthalpies by 0.08 eV per atom and volumes by 2% on average. Its competing phases and elements may have used any of our builds. Put on one zero, their energies agreed within 0.13 meV per atom in nine of ten, but about one magnetic run in fifty ended in another state."}, "notes": ["A learned potential took the relaxation's first steps, and DFT finished it. No distortion of lower symmetry was looked for, except any that an order of spins or orbitals brings, so the crystal may be unstable against one.", "The values with spin–orbit coupling rest on a further run, with no atom moved and the spins started along c. All the others leave it out.", "The hull is built from a list of measured and predicted phases of these elements, in the same method. Most of those were relaxed by a learned potential and then loosely by DFT, which in a few left the potential's cell as it was.", "In our tests the cohesive energies of 22 transition metals missed by 0.4 eV per atom on average, and a compound carries its elements' errors in proportion.", "The states at the Fermi level are averaged over about 0.1 eV.", "A label such as Ir1 counts that element's sites, in the structure's order.", "Our list of phases has no other structure of this formula, so none was compared.", "r²SCAN puts the magnetic metals Cr, Fe and Co too low in energy beside many of their compounds, so one that has been made can seem unstable, most of all where that element is among its competing phases. In our tests, the formation energies of CoSb, Co₂P, Zr₂Co, HfCo₂, FeGe, FeSi and Cr₃Si lay about 0.1 to 0.2 eV per atom above measured ones, but those of Pt's alloys with Cr or Fe (CrPt₃, FePt, FePt₃ and Fe₃Pt) lay about as far below.", "r²SCAN can give a metal moments that are too large, or that the real one lacks, and can choose the wrong order."], "values": {"formation_energy_eV_per_atom": -0.696, "energy_above_hull_meV_per_atom": 72, "cohesive_energy_eV_per_atom": 5.72, "band_gap_eV": 0.0, "states_at_fermi_level_per_eV_per_atom": 0.22, "unenhanced_sommerfeld_coefficient_mJ_per_K2_per_mol_of_atoms": 0.53, "density_g_per_cm3": 9.71, "volume_Å3_per_atom": 15.74, "magnetic_order": "ferromagnetic", "kind_of_order_is_decided_in_this_method": true, "net_moment_μB_per_formula_unit": 3.0, "formation_energy_with_spin_orbit_eV_per_atom": -0.69, "band_gap_with_spin_orbit_eV": 0.0, "states_at_fermi_level_with_spin_orbit_per_eV_per_atom": 0.23, "dimensions_of_bonding": 3, "is_polar": false, "nearest_neighbours_Å": {"Cu–Al": 2.71, "Ir–Al": 2.71, "Zr–Ir": 2.72, "Zr–Cr": 2.76}, "neighbours": {"Zr": "4 Ir (2 at 2.72 and 2 at 2.76 Å), 2 Cu at 2.72 Å, 2 Cr at 2.76 Å and 5 Al (4 at 3.10 and 1 at 3.19 Å)", "Cr": "4 Zr at 2.76 Å, 4 Al at 2.77 Å and 4 Ir at 3.10 Å", "Ir1": "4 Zr at 2.76 Å, 4 Al at 2.77 Å and 4 Cr at 3.10 Å", "Ir2": "4 Al at 2.71 Å, 4 Zr at 2.72 Å and 4 Cu at 3.10 Å", "Cu": "4 Al at 2.71 Å, 4 Zr at 2.72 Å and 4 Ir at 3.10 Å", "Al": "4 Ir (2 at 2.71 and 2 at 2.77 Å), 2 Cu at 2.71 Å, 2 Cr at 2.77 Å and 5 Zr (4 at 3.10 and 1 at 3.19 Å)"}, "lowest_mixture_of_other_formulas": [{"formula": "ZrIrAl", "space_group": "Pnma", "share_of_atoms": 0.75, "formation_energy_eV_per_atom": -1.024, "structure_is_from": "Alexandria"}, {"formula": "Cr", "share_of_atoms": 0.125}, {"formula": "Cu", "share_of_atoms": 0.125}], "energy_above_that_mixture_meV_per_atom": 72}, "structure": {"cell": {"a": 4.38, "c": 6.564}, "sites": [["Zr", "2g", 0, 0.5, 0.2555], ["Cr", "1a", 0, 0, 0], ["Ir", "1b", 0.5, 0.5, 0], ["Ir", "1d", 0, 0, 0.5], ["Cu", "1c", 0.5, 0.5, 0.5], ["Al", "2g", 0, 0.5, 0.7421]], "relaxed_in": "r²SCAN", "before_relaxation": {"source": "a calculated one from the Open Quantum Materials Database", "space_group": "P-4m2", "cell": {"a": 4.47, "c": 6.313}, "sites": [["Zr", "2g", 0, 0.5, 0.2507], ["Cr", "1a", 0, 0, 0], ["Ir", "1b", 0.5, 0.5, 0], ["Ir", "1d", 0, 0, 0.5], ["Cu", "1c", 0.5, 0.5, 0.5], ["Al", "2g", 0, 0.5, 0.7483]]}}, "notes_on_the_results": {"notes": ["The formation energy is relative to ω-Zr (lower in r²SCAN than its usual form), antiferromagnetic bcc Cr, fcc Ir, fcc Cu and fcc Al.", "Its electrons could fill whole bands, but these overlap the next by at least 1.09 eV."]}, "run_times": {"relaxation_and_ground_state": ["The learned potential PET-OMat, first guess at the structure, which DFT may not use (8 atoms): 8 s on 4 vCPUs (Intel Xeon).", "r²SCAN single point, 6 runs (spin-polarised): from 12 s (8 atoms, 72 k-points) to 57 s (8 atoms, 640 k-points) on 4 vCPUs (Intel Xeon), summing to 3.7 min.", "r²SCAN single point, 6 runs (spin-polarised): from 8 s (16 atoms, 128 k-points, light settings) to 3.2 min (32 atoms, 160 k-points) on 16 vCPUs, summing to 5.2 min.", "r²SCAN relaxation, 7 runs (spin-polarised): from 13 s (8 atoms, 640 k-points, 5 steps) to 2.0 min (32 atoms, 84 k-points, 5 steps) on 16 vCPUs, summing to 6.3 min.", "r²SCAN single point with band energies, 2 runs (8 atoms, 640 k-points, spin-polarised): 11 s (bands at 44 k-points) and 15 s (bands at 179 k-points) on 16 vCPUs (AMD EPYC).", "r²SCAN single point with band energies (8 atoms, 640 k-points, bands at 26 k-points, spin-polarised): 83 s on 4 vCPUs (Intel Xeon).", "r²SCAN single point with density of states (8 atoms, 245 k-points, 1,960-point k-mesh for the density of states, spin-polarised): 11 s on 16 vCPUs (AMD EPYC).", "r²SCAN+SOC single point with density of states (8 atoms, 245 k-points, 1,960-point k-mesh for the density of states): 44 s on 16 vCPUs (Intel Xeon).", "Together these used 3.8 vCPU-hours."]}}